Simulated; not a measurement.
{"material": "amorphous Y₂O₃ on SiGe", "family": "amorphous insulators on silicon, germanium and other cubic channels", "design": {"channel": "SiGe", "host": "Y", "guest": null, "share": 0.3, "nitrogen": 0}, "what": "one periodic stack of amorphous Y₂O₃ and SiGe(001), with two interfaces", "formula": "Y46Ge44O85Si44", "method": "A stack is periodic, with two abrupt interfaces on SiGe(001), and has no native oxide, interlayer, hydrogen or fixed charge. The insulator has just enough extra anions to take the electrons of the faces' cut bonds. The channel is an unstrained, ordered cell of eight atoms, and not a random alloy. The insulator was melted and quenched between the faces by the learned potential PET-MAD, with every mass set to 25 u, under restraints that keep the channel whole, its back bonds free of anions, the anions apart and the film unpolarised. Then r²SCAN relaxed it for up to about eight steps at one k-point, with the channel's inner planes held, and lined up the two sides by the potentials at their atoms. The insulator's edges are medians over 6 cells of the glass alone, which PET-MAD quenched and r²SCAN relaxed. They are from PBE0 with 1/ε∞ of exact exchange, in one snapshot of PET-MAD's zero-point and 300 K vibrations. The channel's edges are HSE06's at r²SCAN's lattice, with the valence edge raised as spin–orbit coupling raises r²SCAN's. The code is our DFT code, but for the channel's lattice and spin–orbit shift and the glass's ε∞, which are VASP's.", "check_against_measurements": {"summary": "This method failed its check, against internal photoemission from one group on 12 channels and photoemission from seven groups on silicon. Between channels, a change in the insulator's conduction edge over the channel's valence edge was 0.68 eV off (root mean square), where 0.5 was allowed and predicting no change gives 0.70. A change of insulator was 0.69 eV off for electrons, against 0.64, and 0.87 for holes, against 0.92. Without silica, both were about twice as far off as predicting no change. Against internal photoemission, the conduction edges of insulators other than silica lay 0.5 eV too low on silicon, on average, and 0.5 eV too high on germanium. Barriers for holes were 0.7 eV too high on average, and Al₂O₃'s and HfO₂'s on silicon 0.9 to 2.3 eV too high. Nine of the alloy channels weren't compared, SiGe among them. The channel's gap, which the barrier for electrons subtracts, is unchecked, as are the density, the permittivity and the bonds.", "properties": {}}, "caveats": ["The potential feels no long-range field, and it sets where the ions near the interface end up, and so the interface's dipole. Melting eight pairs again in r²SCAN moved their mean barriers by up to 0.7 eV, and the standard errors leave that out.", "A stack has a gap if r²SCAN gives it over 0.3 eV at its one k-point. The others are averaged in, and the mean is unsound if they are the majority.", "By our own rule, a cell is partly crystallised if its cations' strongest Bragg peak is over half a perfect crystal's. Glassy ones have 0.15 to 0.4 of it, and some lie between.", "The hybrid's gaps of these glasses can miss those of real films by about 2 eV either way. Silica's is 9.9 eV against a measured 8.9 (Afanas'ev and Stesmans, 2000)."], "this_stack": {"electron_barrier_ev": 1.525, "hole_barrier_ev": 3.058, "r2scan_gap_at_one_k_point_ev": 0.825}, "mean_of_all_stacks": {"electron_barrier_ev": 1.813, "hole_barrier_ev": 2.77, "percent_with_a_gap": 100.0}, "partly_crystallised": false, "strongest_bragg_peak_of_the_cations": 0.43, "mean_atom_of_the_channel_faces": {"bonds_to_insulator_anions": 2.188, "bonds_to_insulator_cations": 0.0, "bonds_along_the_face": 0.0, "share_with_under_four_bonds": 0.0}, "largest_force_left_ev_angstrom": 0.255, "quench_ps": 13.8, "structure_from_learned_potential": {"lattice_angstrom": [[11.106, 0.0, 0.0], [0.0, 11.106, 0.0], [0.0, 0.0, 31.153]], "sites_fractional": [["Si", 0.0246, 0.0323, 0.4484], ["Ge", 0.2343, 0.2482, 0.449], ["Si", 0.0169, 0.513, 0.4381], ["Ge", 0.2262, 0.7372, 0.435], ["Si", 0.498, 0.0274, 0.4704], ["Ge", 0.7159, 0.2369, 0.4521], ["Si", 0.5312, 0.5127, 0.4493], ["Ge", 0.7346, 0.73, 0.4448], ["Si", 0.1251, 0.3746, 0.3983], ["Ge", 0.3862, 0.1192, 0.4081], ["Si", 0.1102, 0.8853, 0.3976], ["Ge", 0.3905, 0.6209, 0.403], ["Si", 0.6175, 0.3732, 0.4015], ["Ge", 0.8713, 0.1262, 0.4062], ["Si", 0.6097, 0.8852, 0.407], ["Ge", 0.8761, 0.6245, 0.3979], ["Si", 0.9978, 0.2476, 0.3576], ["Ge", 0.2517, 0.006, 0.358], ["Si", 0.9988, 0.7512, 0.3546], ["Ge", 0.2529, 0.5016, 0.3567], ["Si", 0.4985, 0.2459, 0.3581], ["Ge", 0.7446, 0.996, 0.3595], ["Si", 0.5081, 0.755, 0.3581], ["Ge", 0.7449, 0.4964, 0.3563], ["Si", 0.1223, 0.125, 0.3119], ["Ge", 0.3778, 0.375, 0.3119], ["Si", 0.1223, 0.625, 0.3119], ["Ge", 0.3778, 0.875, 0.3119], ["Si", 0.6223, 0.125, 0.3119], ["Ge", 0.8778, 0.375, 0.3119], ["Si", 0.6223, 0.625, 0.3119], ["Ge", 0.8778, 0.875, 0.3119], ["Si", 0.0027, 0.0, 0.2674], ["Ge", 0.2472, 0.25, 0.2674], ["Si", 0.0027, 0.5, 0.2674], ["Ge", 0.2472, 0.75, 0.2674], ["Si", 0.5027, 0.0, 0.2674], ["Ge", 0.7472, 0.25, 0.2674], ["Si", 0.5027, 0.5, 0.2674], ["Ge", 0.7472, 0.75, 0.2674], ["Si", 0.1223, 0.375, 0.2228], ["Ge", 0.3778, 0.125, 0.2228], ["Si", 0.1223, 0.875, 0.2228], ["Ge", 0.3778, 0.625, 0.2228], ["Si", 0.6223, 0.375, 0.2228], ["Ge", 0.8778, 0.125, 0.2228], ["Si", 0.6223, 0.875, 0.2228], ["Ge", 0.8778, 0.625, 0.2228], ["Si", 0.0027, 0.25, 0.1783], ["Ge", 0.2472, 0.0, 0.1783], ["Si", 0.0027, 0.75, 0.1783], ["Ge", 0.2472, 0.5, 0.1783], ["Si", 0.5027, 0.25, 0.1783], ["Ge", 0.7472, 0.0, 0.1783], ["Si", 0.5027, 0.75, 0.1783], ["Ge", 0.7472, 0.5, 0.1783], ["Si", 0.1223, 0.125, 0.1337], ["Ge", 0.3778, 0.375, 0.1337], ["Si", 0.1223, 0.625, 0.1337], ["Ge", 0.3778, 0.875, 0.1337], ["Si", 0.6223, 0.125, 0.1337], ["Ge", 0.8778, 0.375, 0.1337], ["Si", 0.6223, 0.625, 0.1337], ["Ge", 0.8778, 0.875, 0.1337], ["Si", 0.0079, 0.998, 0.0857], ["Ge", 0.2441, 0.2556, 0.0857], ["Si", 0.0019, 0.5052, 0.0885], ["Ge", 0.2483, 0.7469, 0.0856], ["Si", 0.5053, 0.9983, 0.09], ["Ge", 0.7501, 0.2484, 0.0923], ["Si", 0.4991, 0.5051, 0.0886], ["Ge", 0.7448, 0.7491, 0.089], ["Si", 0.1209, 0.3917, 0.0393], ["Ge", 0.392, 0.1302, 0.0458], ["Si", 0.1203, 0.8651, 0.0363], ["Ge", 0.3982, 0.6432, 0.0399], ["Si", 0.6246, 0.3719, 0.05], ["Ge", 0.89, 0.1442, 0.0464], ["Si", 0.6118, 0.8685, 0.0434], ["Ge", 0.8977, 0.6504, 0.0446], ["Si", 0.9721, 0.2935, 0.9956], ["Ge", 0.2746, 0.9929, 0.0029], ["Si", 0.0866, 0.7614, 0.9657], ["Ge", 0.2553, 0.5259, 0.9952], ["Si", 0.543, 0.2292, 0.0031], ["Ge", 0.7492, 0.0155, 0.0102], ["Si", 0.4895, 0.7896, 0.9769], ["Ge", 0.7657, 0.4972, 0.0139], ["O", 0.1112, 0.6209, 0.456], ["O", 0.4717, 0.6716, 0.946], ["Y", 0.1472, 0.8593, 0.6225], ["Y", 0.0168, 0.7792, 0.4972], ["O", 0.8978, 0.2061, 0.6805], ["O", 0.5535, 0.7935, 0.6641], ["O", 0.009, 0.0047, 0.6333], ["O", 0.3955, 0.8227, 0.8664], ["Y", 0.7172, 0.324, 0.8192], ["O", 0.3781, 0.4693, 0.5936], ["O", 0.3665, 0.2083, 0.6961], ["O", 0.6065, 0.3272, 0.676], ["Y", 0.6165, 0.5016, 0.7163], ["O", 0.6036, 0.8486, 0.9479], ["Y", 0.1014, 0.5773, 0.7936], ["O", 0.115, 0.5131, 0.5595], ["O", 0.4675, 0.1421, 0.5916], ["O", 0.5, 0.2897, 0.958], ["Y", 0.5538, 0.1924, 0.7268], ["O", 0.468, 0.0439, 0.7643], ["O", 0.7469, 0.0093, 0.5354], ["O", 0.2776, 0.0057, 0.8309], ["O", 0.5367, 0.8982, 0.4926], ["O", 0.4292, 0.1038, 0.8974], ["O", 0.1416, 0.1712, 0.7561], ["Y", 0.2981, 0.6555, 0.7098], ["O", 0.9726, 0.5075, 0.8634], ["Y", 0.6219, 0.1794, 0.9094], ["O", 0.7881, 0.0816, 0.8986], ["O", 0.2458, 0.9599, 0.5737], ["O", 0.2588, 0.6837, 0.6366], ["Y", 0.0569, 0.3361, 0.8449], ["O", 0.9137, 0.0215, 0.7748], ["O", 0.3759, 0.8867, 0.9712], ["O", 0.1967, 0.4698, 0.6964], ["O", 0.7761, 0.6888, 0.8911], ["O", 0.8119, 0.7526, 0.4954], ["O", 0.7007, 0.5611, 0.965], ["Y", 0.4504, 0.6618, 0.6152], ["Y", 0.2538, 0.3268, 0.7417], ["O", 0.4864, 0.4521, 0.4939], ["Y", 0.6787, 0.8337, 0.5494], ["O", 0.2302, 0.0802, 0.9574], ["O", 0.5988, 0.1358, 0.476], ["Y", 0.4172, 0.4724, 0.8182], ["O", 0.383, 0.8254, 0.7392], ["Y", 0.9207, 0.0105, 0.5652], ["O", 0.15, 0.1859, 0.8746], ["Y", 0.2701, 0.1489, 0.555], ["O", 0.9907, 0.4168, 0.7588], ["Y", 0.2958, 0.9526, 0.9019], ["Y", 0.8332, 0.4964, 0.913], ["O", 0.3858, 0.0618, 0.5032], ["Y", 0.5049, 0.4822, 0.9233], ["O", 0.7821, 0.5186, 0.6777], ["Y", 0.2889, 0.0165, 0.7283], ["O", 0.2849, 0.9502, 0.6637], ["O", 0.9629, 0.7017, 0.9446], ["Y", 0.9223, 0.2219, 0.7498], ["Y", 0.7788, 0.7573, 0.9628], ["O", 0.9545, 0.4512, 0.4786], ["O", 0.6242, 0.157, 0.8375], ["Y", 0.0075, 0.3556, 0.5356], ["O", 0.7802, 0.8868, 0.6104], ["Y", 0.9685, 0.8365, 0.7479], ["Y", 0.8041, 0.0287, 0.6606], ["Y", 0.7528, 0.7319, 0.6585], ["O", 0.2187, 0.802, 0.4872], ["Y", 0.7846, 0.0193, 0.831], ["O", 0.8162, 0.8707, 0.7032], ["O", 0.9125, 0.7132, 0.8005], ["Y", 0.451, 0.31, 0.6311], ["Y", 0.0579, 0.2, 0.6349], ["O", 0.7417, 0.3014, 0.5039], ["Y", 0.7232, 0.6648, 0.8041], ["O", 0.0062, 0.4014, 0.6369], ["O", 0.717, 0.6462, 0.5827], ["O", 0.2394, 0.273, 0.6139], ["O", 0.0066, 0.2293, 0.9513], ["O", 0.2347, 0.3106, 0.5039], ["Y", 0.9852, 0.5209, 0.6968], ["O", 0.5016, 0.8516, 0.5829], ["O", 0.0851, 0.6718, 0.7313], ["Y", 0.427, 0.1457, 0.8258], ["O", 0.1217, 0.1341, 0.4623], ["O", 0.8503, 0.9442, 0.9715], ["Y", 0.3664, 0.859, 0.5299], ["O", 0.633, 0.4841, 0.789], ["O", 0.1449, 0.7245, 0.8374], ["O", 0.6685, 0.6905, 0.7381], ["O", 0.6954, 0.3705, 0.8929], ["O", 0.5316, 0.5838, 0.8627], ["O", 0.454, 0.5528, 0.6808], ["Y", 0.197, 0.4739, 0.6253], ["Y", 0.9815, 0.7504, 0.8705], ["Y", 0.9667, 0.0491, 0.9239], ["O", 0.1807, 0.6509, 0.9684], ["O", 0.621, 0.3546, 0.5863], ["O", 0.9665, 0.9504, 0.8604], ["O", 0.012, 0.7967, 0.5642], ["Y", 0.6493, 0.1699, 0.5529], ["O", 0.0506, 0.1758, 0.5639], ["Y", 0.092, 0.0509, 0.8137], ["O", 0.2092, 0.4072, 0.8093], ["Y", 0.2998, 0.2499, 0.9222], ["O", 0.4339, 0.3062, 0.7774], ["O", 0.9031, 0.2308, 0.8241], ["Y", 0.575, 0.8682, 0.7311], ["Y", 0.7813, 0.3462, 0.6349], ["O", 0.3911, 0.6684, 0.5446], ["O", 0.1129, 0.8645, 0.9285], ["O", 0.418, 0.3465, 0.8739], ["O", 0.9584, 0.6774, 0.6489], ["Y", 0.2982, 0.8082, 0.8058], ["O", 0.665, 0.8493, 0.8214], ["O", 0.8717, 0.3988, 0.9811], ["Y", 0.9343, 0.6168, 0.5866], ["O", 0.1483, 0.9132, 0.7645], ["O", 0.6055, 0.0354, 0.6843], ["Y", 0.6827, 0.4791, 0.5382], ["O", 0.9828, 0.9695, 0.493], ["Y", 0.3141, 0.5026, 0.5286], ["Y", 0.4662, 0.9735, 0.635], ["O", 0.6409, 0.6026, 0.4668], ["O", 0.8556, 0.4392, 0.5687], ["O", 0.7278, 0.2467, 0.7561], ["O", 0.3075, 0.4397, 0.9505], ["O", 0.6441, 0.1294, 0.984], ["O", 0.3112, 0.61, 0.7796], ["Y", 0.5683, 0.7661, 0.8827], ["O", 0.8, 0.1625, 0.6016]]}, "structure_after_r2scan": {"lattice_angstrom": [[11.106, 0.0, 0.0], [0.0, 11.106, 0.0], [0.0, 0.0, 31.153]], "sites_fractional": [["Si", 0.0203, 0.0329, 0.447], ["Ge", 0.2274, 0.2498, 0.4484], ["Si", 0.0147, 0.5183, 0.4398], ["Ge", 0.2266, 0.7411, 0.4353], ["Si", 0.4903, 0.0281, 0.4701], ["Ge", 0.7118, 0.2345, 0.4518], ["Si", 0.5281, 0.5159, 0.4498], ["Ge", 0.732, 0.7326, 0.4441], ["Si", 0.1191, 0.3774, 0.399], ["Ge", 0.3813, 0.1219, 0.4095], ["Si", 0.11, 0.8844, 0.3969], ["Ge", 0.3886, 0.6246, 0.4035], ["Si", 0.615, 0.3738, 0.4024], ["Ge", 0.8667, 0.1269, 0.4056], ["Si", 0.6068, 0.886, 0.407], ["Ge", 0.8747, 0.6278, 0.3983], ["Si", 0.9958, 0.248, 0.3575], ["Ge", 0.252, 0.0066, 0.3579], ["Si", 0.9978, 0.7513, 0.354], ["Ge", 0.2516, 0.5014, 0.3572], ["Si", 0.497, 0.2456, 0.3582], ["Ge", 0.7428, 0.9935, 0.3588], ["Si", 0.5082, 0.7552, 0.3577], ["Ge", 0.7448, 0.4956, 0.3566], ["Si", 0.1223, 0.125, 0.3119], ["Ge", 0.3778, 0.375, 0.3119], ["Si", 0.1223, 0.625, 0.3119], ["Ge", 0.3778, 0.875, 0.3119], ["Si", 0.6223, 0.125, 0.3119], ["Ge", 0.8778, 0.375, 0.3119], ["Si", 0.6223, 0.625, 0.3119], ["Ge", 0.8778, 0.875, 0.3119], ["Si", 0.0027, 0.0, 0.2674], ["Ge", 0.2472, 0.25, 0.2674], ["Si", 0.0027, 0.5, 0.2674], ["Ge", 0.2472, 0.75, 0.2674], ["Si", 0.5027, 0.0, 0.2674], ["Ge", 0.7472, 0.25, 0.2674], ["Si", 0.5027, 0.5, 0.2674], ["Ge", 0.7472, 0.75, 0.2674], ["Si", 0.1223, 0.375, 0.2228], ["Ge", 0.3778, 0.125, 0.2228], ["Si", 0.1223, 0.875, 0.2228], ["Ge", 0.3778, 0.625, 0.2228], ["Si", 0.6223, 0.375, 0.2228], ["Ge", 0.8778, 0.125, 0.2228], ["Si", 0.6223, 0.875, 0.2228], ["Ge", 0.8778, 0.625, 0.2228], ["Si", 0.0027, 0.25, 0.1783], ["Ge", 0.2472, 0.0, 0.1783], ["Si", 0.0027, 0.75, 0.1783], ["Ge", 0.2472, 0.5, 0.1783], ["Si", 0.5027, 0.25, 0.1783], ["Ge", 0.7472, 0.0, 0.1783], ["Si", 0.5027, 0.75, 0.1783], ["Ge", 0.7472, 0.5, 0.1783], ["Si", 0.1223, 0.125, 0.1337], ["Ge", 0.3778, 0.375, 0.1337], ["Si", 0.1223, 0.625, 0.1337], ["Ge", 0.3778, 0.875, 0.1337], ["Si", 0.6223, 0.125, 0.1337], ["Ge", 0.8778, 0.375, 0.1337], ["Si", 0.6223, 0.625, 0.1337], ["Ge", 0.8778, 0.875, 0.1337], ["Si", 0.0079, 0.9975, 0.0852], ["Ge", 0.245, 0.2544, 0.086], ["Si", 0.0001, 0.5042, 0.0885], ["Ge", 0.2474, 0.7467, 0.0864], ["Si", 0.506, 0.9978, 0.0901], ["Ge", 0.7546, 0.2453, 0.0914], ["Si", 0.4984, 0.5046, 0.0888], ["Ge", 0.7451, 0.7479, 0.0892], ["Si", 0.1196, 0.3885, 0.0394], ["Ge", 0.3914, 0.1284, 0.0455], ["Si", 0.1185, 0.8614, 0.0364], ["Ge", 0.397, 0.644, 0.0402], ["Si", 0.6237, 0.3685, 0.0506], ["Ge", 0.8946, 0.1422, 0.0426], ["Si", 0.6139, 0.868, 0.043], ["Ge", 0.8957, 0.6481, 0.044], ["Si", 0.9774, 0.2949, 0.9917], ["Ge", 0.2746, 0.9877, 0.0036], ["Si", 0.083, 0.7552, 0.9662], ["Ge", 0.2532, 0.5252, 0.9988], ["Si", 0.5461, 0.2243, 0.0038], ["Ge", 0.7523, 0.0096, 0.0095], ["Si", 0.4866, 0.789, 0.9789], ["Ge", 0.7633, 0.4929, 0.0148], ["O", 0.1158, 0.6214, 0.4568], ["O", 0.4687, 0.6708, 0.9469], ["Y", 0.1349, 0.8456, 0.6239], ["Y", 0.0134, 0.7832, 0.4937], ["O", 0.8875, 0.185, 0.6797], ["O", 0.5631, 0.7323, 0.666], ["O", 0.9986, 0.9903, 0.6319], ["O", 0.3687, 0.8158, 0.8673], ["Y", 0.7394, 0.3144, 0.8175], ["O", 0.367, 0.4652, 0.5932], ["O", 0.3743, 0.203, 0.6932], ["O", 0.6122, 0.3204, 0.6785], ["Y", 0.6066, 0.5091, 0.7139], ["O", 0.5987, 0.8484, 0.9477], ["Y", 0.0564, 0.5324, 0.7967], ["O", 0.1104, 0.4989, 0.5608], ["O", 0.457, 0.1517, 0.5908], ["O", 0.5033, 0.2845, 0.958], ["Y", 0.554, 0.1747, 0.7247], ["O", 0.4731, 0.0174, 0.76], ["O", 0.7359, 0.007, 0.5342], ["O", 0.2749, 0.9918, 0.821], ["O", 0.5259, 0.8978, 0.4936], ["O", 0.4244, 0.1001, 0.8954], ["O", 0.134, 0.1421, 0.748], ["Y", 0.276, 0.6235, 0.7135], ["O", 0.9371, 0.4621, 0.858], ["Y", 0.6257, 0.1754, 0.9087], ["O", 0.7967, 0.089, 0.8983], ["O", 0.2534, 0.9651, 0.581], ["O", 0.2465, 0.6702, 0.6413], ["Y", 0.0507, 0.2963, 0.8611], ["O", 0.9053, 0.9962, 0.7736], ["O", 0.3719, 0.8842, 0.9715], ["O", 0.1756, 0.4435, 0.6991], ["O", 0.772, 0.673, 0.8926], ["O", 0.809, 0.7599, 0.4942], ["O", 0.6927, 0.5524, 0.9661], ["Y", 0.4319, 0.6538, 0.6174], ["Y", 0.2499, 0.3016, 0.7425], ["O", 0.4831, 0.4586, 0.4951], ["Y", 0.6676, 0.8322, 0.5477], ["O", 0.2287, 0.0789, 0.959], ["O", 0.5938, 0.1358, 0.4756], ["Y", 0.4311, 0.4523, 0.8182], ["O", 0.3662, 0.7936, 0.7415], ["Y", 0.9108, 0.0054, 0.5639], ["O", 0.133, 0.1198, 0.8786], ["Y", 0.2638, 0.1533, 0.555], ["O", 0.9321, 0.4048, 0.7545], ["Y", 0.274, 0.9623, 0.8988], ["Y", 0.8229, 0.4839, 0.914], ["O", 0.3806, 0.0646, 0.5047], ["Y", 0.501, 0.4843, 0.9245], ["O", 0.7714, 0.5212, 0.6745], ["Y", 0.2781, 0.9819, 0.735], ["O", 0.2672, 0.936, 0.6683], ["O", 0.9598, 0.6953, 0.9446], ["Y", 0.9207, 0.2015, 0.7477], ["Y", 0.7718, 0.7496, 0.9611], ["O", 0.9528, 0.4664, 0.4824], ["O", 0.6272, 0.1518, 0.8388], ["Y", 0.0006, 0.3446, 0.5344], ["O", 0.7796, 0.8794, 0.606], ["Y", 0.9478, 0.8102, 0.7498], ["Y", 0.7922, 0.013, 0.6591], ["Y", 0.756, 0.7178, 0.6487], ["O", 0.2177, 0.8113, 0.4866], ["Y", 0.7798, 0.0115, 0.8306], ["O", 0.8033, 0.8464, 0.7001], ["O", 0.8923, 0.6912, 0.8036], ["Y", 0.4491, 0.3185, 0.6348], ["Y", 0.055, 0.1828, 0.6366], ["O", 0.7452, 0.295, 0.504], ["Y", 0.7016, 0.6469, 0.8136], ["O", 0.996, 0.3785, 0.6383], ["O", 0.7238, 0.6429, 0.5766], ["O", 0.232, 0.2655, 0.6157], ["O", 0.0133, 0.249, 0.9435], ["O", 0.227, 0.3112, 0.5035], ["Y", 0.9691, 0.5065, 0.6951], ["O", 0.4942, 0.8535, 0.588], ["O", 0.0658, 0.6431, 0.735], ["Y", 0.4367, 0.1124, 0.8219], ["O", 0.1169, 0.1344, 0.4618], ["O", 0.8459, 0.9358, 0.9693], ["Y", 0.3596, 0.8624, 0.5326], ["O", 0.6258, 0.4561, 0.7883], ["O", 0.1242, 0.6789, 0.8392], ["O", 0.6387, 0.6796, 0.7508], ["O", 0.6859, 0.3645, 0.8909], ["O", 0.5321, 0.5869, 0.8603], ["O", 0.4288, 0.5132, 0.6806], ["Y", 0.1856, 0.4586, 0.6269], ["Y", 0.9668, 0.7405, 0.8704], ["Y", 0.9719, 0.0409, 0.9224], ["O", 0.1774, 0.6448, 0.9693], ["O", 0.6185, 0.3544, 0.5869], ["O", 0.9566, 0.9334, 0.8601], ["O", 0.0182, 0.7939, 0.5607], ["Y", 0.64, 0.1678, 0.5525], ["O", 0.0465, 0.1674, 0.5646], ["Y", 0.0791, 0.0331, 0.8115], ["O", 0.1594, 0.3605, 0.8093], ["Y", 0.3171, 0.2467, 0.9291], ["O", 0.4199, 0.2747, 0.7808], ["O", 0.9221, 0.2002, 0.8233], ["Y", 0.561, 0.8421, 0.7258], ["Y", 0.7792, 0.3351, 0.634], ["O", 0.3723, 0.6721, 0.548], ["O", 0.1089, 0.8601, 0.9295], ["O", 0.4029, 0.3586, 0.8787], ["O", 0.967, 0.6621, 0.6423], ["Y", 0.2742, 0.7678, 0.8083], ["O", 0.6612, 0.8451, 0.8312], ["O", 0.8681, 0.3942, 0.9814], ["Y", 0.9396, 0.6104, 0.5791], ["O", 0.1306, 0.8778, 0.7677], ["O", 0.5905, 0.0159, 0.6784], ["Y", 0.6834, 0.4745, 0.5377], ["O", 0.9763, 0.9726, 0.4918], ["Y", 0.3057, 0.5027, 0.529], ["Y", 0.4295, 0.993, 0.6318], ["O", 0.6403, 0.6039, 0.4665], ["O", 0.8545, 0.4304, 0.5689], ["O", 0.7275, 0.2009, 0.7613], ["O", 0.3131, 0.4357, 0.9561], ["O", 0.6455, 0.1253, 0.9842], ["O", 0.3049, 0.5675, 0.7816], ["Y", 0.545, 0.7725, 0.8843], ["O", 0.7887, 0.1528, 0.601]]}, "definitions": "The barrier for holes is the channel's valence edge less the insulator's, and that for electrons is the insulator's conduction edge less the channel's. By our own rule, the glass's valence edge passes over one filled level for every 20 anions, which in oxides usually puts it 0.2 to 0.7 eV under the highest, and with nitrogen can put it further. Its conduction edge passes over up to as many empty levels that are spread over fewer than ten atoms.", "run_times": ["r²SCAN and HSE06 on the channel's crystal in our DFT code (8 atoms): 40 s on 16 vCPUs (AMD EPYC).", "melt, quench and vibrations of the glass with PET-MAD, 6 runs (100 atoms): 794 to 1,457 s each on 4 vCPUs (AMD EPYC, Intel Xeon).", "r²SCAN relaxation of the glass in our DFT code, 6 runs (100 atoms): 71 to 793 s each on 16 vCPUs (AMD EPYC, Intel Xeon).", "levels of the glass in our DFT code, once with HSE06 and twice with dielectric-dependent PBE0, 6 runs (100 atoms): 268 to 374 s each on 16 vCPUs (AMD EPYC, Intel Xeon).", "melt and quench of the insulator on the channel with PET-MAD, 10 runs (219 atoms): 549 to 1,257 s each on 16 vCPUs (AMD EPYC, Intel Xeon).", "r²SCAN relaxation of the stack in our DFT code, 10 runs (219 atoms): 141 to 454 s each on 16 vCPUs (AMD EPYC, Intel Xeon)."]}